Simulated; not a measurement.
{"film": "amorphous In–Ga–Zn oxide (In:Ga:Zn = 3:1:2)", "defect": "one added H", "method": "Plane-wave PAW DFT in VASP 6.6.1, with the potentials In_d, Ga_d_GW, Zn, O and H, at 450 eV, in a periodic amorphous cell of about 72 metal atoms, made self-consistent at the one k-point (¼, ¼, ¼). Each run begins with a rough one in PBEsol, which in a charged cell gives a BRMIX warning, as it starts from neutral atoms. Every run is a single point at a structure that r²SCAN relaxed in our DFT code, in a cell that a learned potential had quenched. A defect's structure is a minimum from a search about one site. It needn't be the lowest there, nor its charge the stable one. The cell has one defect for about 100 O, and a uniform background cancels any charge. Its O are matched to the perfect film's by the least movement, which also names any vacant site, and a distance from the defect is from the nearest of that site and its H. The O K edge is the absorption of X-rays by one O's 1s electron, in the dipole approximation, as the mean of three polarisations. The cell is made self-consistent, without spin, with a whole 1s electron or half of one taken from that O and from the cell, in the meta-GGA r²SCAN or LAK. With that density held, the empty levels are found at four special k-points. A line's energy is its level, plus the cost in total energy of the whole hole in the same functional, plus one constant for each method, which puts crystalline ZnO's highest peak at 537.6 eV, the median of seven published spectra, which span 1.1 eV. Lines are Gaussians, 1 eV wide at half height, and there are no vibrations or excitations of a second electron. Everything is for 528 to 548 eV. The edge is where the cross-section first reaches 0.25 Mb, the mean energy is weighted by it, and a peak is a maximum that stands out by 3% of the highest. An initial-state shift is the depth of r²SCAN's 1s level with no hole, less the mean in the perfect cell. For that, the levels of the half of the atoms that lie furthest from the defect are aligned with the perfect cell's. The O is the hydroxyl's, or at a vacancy the one within 4 Å whose level the vacancy changes most, up or down. It's compared with the O at the same site of the perfect film. A film's spectrum would be the mean over all its O. The initial-state shifts aren't corrected for the charged defect's periodic images or background. In, Ga and Zn count as bonded to O within 2.65, 2.35 and 2.5 Å, and to H within 2.45, 2.2 and 2.25, and H to O within 1.3.", "film's_making": "The film is modelled by 7 cubic, periodic and stoichiometric cells of 168 atoms, with no surface and no hydrogen of their own. A learned potential cooled each from a melt, at 10 K/ps from 1,900 to 700 K, at no pressure. 1 more of this film's cells was dropped for beginning to crystallise. r²SCAN relaxed the cells to zero pressure, though a cube keeps a shear stress of about 1 GPa, and aged them: it put a vacancy (neutral, and +2) or a proton at each O, or a hydride beside each metal atom, relaxed, undid that and relaxed again, and kept any form that was over 0.04 eV lower with no O–O or metal–metal bond. A wider search can still find lower ones. A sputtered or ALD film isn't made so, and its structure may differ.", "known_errors": "At three sites in r²SCAN with a whole hole, a 3×3×3 mesh in place of the four k-points changed the cross-section by 1% on average, and moved the edge and peaks by at most 0.1 eV, though a faint peak can come or go. No larger cell was tried, and no second code has repeated a spectrum.", "lab_check": "Six measured peaks of crystalline β-Ga₂O₃, In₂O₃ and Mg(OH)₂ were compared with our nearest ones. On the scale that we had fixed beforehand, from the highest peaks of ZnO and MgO, r²SCAN's with a whole hole were 1.0 eV off on average, or 30% of the peaks' spacing, which misses our bar of 15%. That matched different peaks of MgO, so after seeing the spectra we set the scale here on ZnO alone. On it the miss is 0.5 eV (15%) with a whole hole in either functional, which is no fresh test. Half a hole does as well on the oxides, but gives no separate first peak in the hydroxide. The heights weren't checked, and we found no measured spectrum of a film like these or of a defect.", "series": "O K edges: added H atoms in amorphous In–Ga–Zn oxide (In:Ga:Zn = 3:1:2)", "cell": {"name": "cell 2, site 148", "atoms_with_no_defect": "In36 Ga12 Zn24 O96", "side_Å": 12.87, "film's_density_g/cm³": 6.19}, "charge": "+1", "hydrogen_is": "a hydroxyl", "atoms_within_4_Å_of_the_defect_or_described_below,_by_their_numbers_in_this_cell,_xyz_in_Å": "H 168: 0.00 0.00 0.00; O 162: -0.25 0.88 -0.38; O 144: 0.32 -1.04 1.34; Zn 61: -1.22 1.34 1.39; Ga 39: 1.33 1.97 -0.38; Zn 67: 0.53 -0.14 -2.60; O 148: -2.39 -0.30 1.28; O 149: 2.08 0.63 -1.69; O 128: 0.18 -2.07 -1.90; In 21: 0.89 -2.70 0.15; Ga 37: -1.29 -1.68 1.95; O 135: 2.57 1.25 0.86; In 18: 1.82 0.18 2.53; O 161: -0.11 1.23 2.96; In 7: -2.17 1.76 -1.75; Zn 48: 3.28 -0.24 -0.37; O 160: -2.16 2.55 0.22; O 105: 2.80 -1.87 0.42; O 117: 0.65 3.33 0.98; O 79: -0.79 1.34 -3.20; O 166: -1.78 -3.02 0.77; O 167: -3.51 0.07 -1.53; In 11: -3.54 -1.58 0.02; O 130: 1.62 3.26 -1.63", "O": "atom 162", "is": "a hydroxyl's O", "neighbours_(and_how_many_O_each_metal_has)": "Ga at 1.92 Å (5 O), Zn at 2.07 Å (4 O), In at 2.52 Å (5 O); H at 0.992 Å", "from_the_defect_Å": 0.99, "in_the_perfect_film": "Ga at 1.86 Å (5 O), Zn at 1.98 Å (4 O), Zn at 2.16 Å (5 O), In at 2.21 Å (5 O)", "moved_from_there_Å": 0.32, "initial-state_shift_in_r²SCAN_eV": 0.74, "of_which_the_change_from_the_perfect_film_eV": 1.11, "absorption_in_the_perfect_film": {"cross-section_in_Mb_at_every_0.5_eV_from_528_eV": {"r²SCAN, whole hole": "0.00 0.00 0.00 0.00 0.01 0.02 0.07 0.14 0.24 0.34 0.49 0.68 0.92 1.18 1.17 0.90 0.72 0.65 0.66 0.71 0.69 0.65 0.64 0.67 0.75 0.75 0.64 0.57 0.52 0.41 0.33 0.32 0.34 0.33 0.34 0.35 0.31 0.29 0.30 0.32 0.35", "r²SCAN, half a hole": "0.00 0.00 0.00 0.01 0.03 0.06 0.11 0.18 0.25 0.32 0.39 0.52 0.82 1.21 1.25 1.02 0.85 0.79 0.82 0.83 0.81 0.78 0.77 0.84 0.93 0.89 0.86 0.82 0.66 0.50 0.43 0.43 0.41 0.43 0.44 0.40 0.36 0.35 0.36 0.38 0.40", "LAK, whole hole": "0.00 0.00 0.00 0.00 0.01 0.03 0.07 0.15 0.24 0.34 0.50 0.68 0.92 1.16 1.11 0.87 0.71 0.63 0.64 0.68 0.67 0.62 0.60 0.64 0.72 0.73 0.63 0.55 0.50 0.40 0.32 0.32 0.33 0.32 0.33 0.34 0.30 0.29 0.30 0.32 0.35"}, "peaks_in_eV_(and_Mb)": {"r²SCAN, whole hole": "534.7 (1.22), 537.6 (0.71), 540.3 (0.77), 545.3 (0.35)", "r²SCAN, half a hole": "534.8 (1.29), 537.4 (0.84), 540.0 (0.93)", "LAK, whole hole": "534.7 (1.18), 537.6 (0.69), 540.3 (0.75)"}, "edge_eV": {"r²SCAN, whole hole": 532.07, "r²SCAN, half a hole": 532.01, "LAK, whole hole": 532.05}, "mean_energy_eV": {"r²SCAN, whole hole": 538.59, "r²SCAN, half a hole": 538.89, "LAK, whole hole": 538.57}}, "absorption_with_the_defect": {"cross-section_in_Mb_at_every_0.5_eV_from_528_eV": {"r²SCAN, whole hole": "0.00 0.00 0.00 0.00 0.00 0.00 0.00 0.00 0.01 0.03 0.07 0.15 0.23 0.33 0.50 0.80 1.15 1.26 1.26 1.30 1.21 1.10 1.06 1.05 0.95 0.83 0.80 0.80 0.68 0.53 0.46 0.37 0.29 0.27 0.27 0.27 0.27 0.27 0.27 0.28 0.28", "r²SCAN, half a hole": "0.00 0.00 0.00 0.00 0.00 0.00 0.00 0.01 0.03 0.06 0.10 0.15 0.20 0.25 0.33 0.54 0.85 1.03 1.03 1.02 1.03 1.09 1.16 1.20 1.16 1.09 1.20 1.27 1.11 0.94 0.76 0.54 0.43 0.39 0.37 0.35 0.34 0.34 0.33 0.32 0.34", "LAK, whole hole": "0.00 0.00 0.00 0.00 0.00 0.00 0.00 0.00 0.01 0.03 0.07 0.13 0.22 0.32 0.48 0.76 1.12 1.27 1.27 1.31 1.21 1.07 1.01 1.01 0.93 0.80 0.73 0.75 0.69 0.55 0.46 0.39 0.31 0.27 0.27 0.27 0.26 0.26 0.27 0.27 0.28"}, "peaks_in_eV_(and_Mb)": {"r²SCAN, whole hole": "537.4 (1.30)", "r²SCAN, half a hole": "539.5 (1.20), 541.4 (1.28)", "LAK, whole hole": "537.5 (1.31)"}, "edge_eV": {"r²SCAN, whole hole": 534.11, "r²SCAN, half a hole": 534.53, "LAK, whole hole": 534.17}, "mean_energy_eV": {"r²SCAN, whole hole": 539.42, "r²SCAN, half a hole": 540.14, "LAK, whole hole": 539.43}}, "change_from_the_perfect_film_eV": {"edge": {"r²SCAN, whole hole": 2.04, "r²SCAN, half a hole": 2.52, "LAK, whole hole": 2.12}, "mean energy": {"r²SCAN, whole hole": 0.82, "r²SCAN, half a hole": 1.25, "LAK, whole hole": 0.87}}, "run_times": ["r²SCAN ground state, with core levels and field gradients, in VASP, 2 runs (168 to 169 atoms): 483 to 549 s each on 16 vCPUs (AMD EPYC).", "r²SCAN single point with a core hole, and its absorption at that density, in VASP, 2 runs (168 to 169 atoms): 1,317 to 2,758 s each on 16 vCPUs (AMD EPYC).", "r²SCAN single point with half a core hole, and its absorption at that density, in VASP, 2 runs (168 to 169 atoms): 2,012 to 2,378 s each on 16 vCPUs (AMD EPYC, Intel Xeon).", "LAK single point with a core hole, and its absorption at that density, in VASP, 2 runs (168 to 169 atoms): 2,311 to 3,057 s each on 16 vCPUs (AMD EPYC, Intel Xeon).", "LAK ground state, with core levels and field gradients, in VASP, 2 runs (168 to 169 atoms): 531 to 888 s each on 16 vCPUs (AMD EPYC)."]}